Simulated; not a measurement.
{"formula": "Y2Ti2O7", "space_group": "Fd-3m", "property": "the electronic and static permittivities, Born charges and optical vibrations at Γ", "method": {"name": "the dielectric response, starting from the crystal as relaxed in r²SCAN+rVV10", "program": "our DFT code", "run_in": "r²SCAN+rVV10", "as_run": ["Our DFT code calculated the response to a field by perturbation theory in r²SCAN, and the vibrations at Γ from displacements in r²SCAN+rVV10, for the relaxed crystal."], "by_quantity": ["birefringence: r²SCAN, of the electrons alone, at long wavelengths; in size", "electronic permittivity: r²SCAN", "refractive index: r²SCAN, of the electrons alone, at long wavelengths"], "in_general": "Perturbation theory gives the electronic permittivity and, except in most magnets, the Born charges. Where it can't take the ground state's functional, another stands in. Harmonic vibrations give the ions' part. Against measurements, r²SCAN's electronic permittivity was typically 5% off (HSE06's 2%), at worst 31% high or 66% low, and the top frequency 3%. Across 120 crystals, r²SCAN's static permittivity was typically 4% off below 20, and 21% above. Our DFT code gives the electrons' response and force constants. A repeat uses VASP. Our own scripts take slopes where runs give only forces or Berry phases, impose symmetry and sum rules, find the modes, and apply Gonze and Lee's formulas."}, "notes": ["Our DFT code calculated the response to a field by perturbation theory in r²SCAN, and the vibrations at Γ from displacements in r²SCAN+rVV10, for the relaxed crystal."], "structure": {"origin_choice": 2, "cell": {"a": 10.072}, "sites": [["Y", "16c", 0, 0, 0], ["Ti", "16d", 0.5, 0.5, 0.5], ["O", "8a", 0.125, 0.125, 0.125], ["O", "48f", 0.4202, 0.125, 0.125]], "relaxed_in": "r²SCAN+rVV10", "starting_structure": "a measured one from the Crystallography Open Database"}, "values": {"electronic_permittivity": "5.38 (in r²SCAN)", "static_permittivity": 146.8, "refractive_index": "2.32 (in r²SCAN)", "birefringence": "0 (in r²SCAN)", "lowest_optical_vibration_at_Γ_in_cm⁻¹": 47, "highest_vibration_at_Γ_without_the_longitudinal_shift_in_cm⁻¹": 792, "highest_vibration_at_Γ_with_the_longitudinal_shift_in_cm⁻¹": 792}, "notes_on_the_results": {"notes": ["Electronic permittivity ε∞, with the ions held: 5.38. Well below the gap and above the vibrations, the mean gives a refractive index of 2.320.", "Born charges in e, as means over directions: Y +3.92, Ti +6.48, O1 −2.67, O2 −3.02 (principal values −4.80, −2.42 and −1.84).", "Static permittivity, with the ions free and the cell held: 147. Of the 141 that the ions add to the mean, 79.8 comes from the vibration at 75 cm⁻¹ (kinetic energy 78% Ti and 19% Y) and 45.7 from that at 138 cm⁻¹ (61% Y and 38% O). The polar vibrations' mean frequency, weighted by what each adds and taken over inverse squares, is 91 cm⁻¹.", "Optical vibrations at Γ, without the longitudinal shift, run from 47 to 792 cm⁻¹, and number 63. The lowest one's kinetic energy is 79% Y and 21% Ti, and the highest one's 100% O. With the field that a long polar wave brings, the polar vibrations reach 740 cm⁻¹ at most, so the highest frequency is still the 792 of one that isn't polar."]}, "run_times": {"this_calculation": ["Our DFT code, r²SCAN+rVV10 finite-difference Γ-point phonons with their ground state (22 atoms, 4×4×4 k-mesh): 2.1 min on 16 vCPUs (AMD EPYC).", "Our DFT code, r²SCAN DFPT permittivity and Born charges with their ground state (22 atoms, 4×4×4 k-mesh, 6×6×6 k-mesh for the field's response in a reduced basis): 71 s on 16 vCPUs (AMD EPYC).", "Together these used 52 vCPU-minutes."]}}